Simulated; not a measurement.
{"formula": "BaAg2Te2", "space_group": "Pnma", "property": "Raman spectrum", "method": {"name": "harmonic modes at Γ, from force constants by displacements in r²SCAN+rVV10, and Born charges and Raman tensors by perturbation theory in r²SCAN, with Placzek's formula for a powder's areas at 532 nm and 300 K, off resonance", "program": "Our DFT code, with our own scripts for the modes, their symmetries and their areas", "known_error": "In our tests on 40 insulators, half of 110 measured Raman lines were met within 1.4%, and nine in ten within 7%; the line of largest area was the one that is measured strongest in 8 of 10 crystals (whose spectra we took from memory), and no efficiency was set against a measured one."}, "notes": ["Strongest means of largest area. Widths aren't calculated, and a narrow line may stand taller.", "Only a few kinds of bond are examined in naming a mode's motion, so it may also stretch others.", "Wavevectors q are in the reciprocal axes of the conventional cell.", "The values leave out spin–orbit coupling.", "The remaining notes are on the crystal's structure and ground state.", "r²SCAN+rVV10 puts Cu's and Ag's filled d levels too high, so such a compound's gap is typically 0.6 to 1.1 eV too narrow, and can close.", "With spin–orbit coupling a gap in r²SCAN+rVV10 is usually too narrow, so it needn't be nearer the real one than the gap without."], "caution": "Some of these results are doubtful; see the notes after them.", "values": {"lines_allowed_by_symmetry": 30, "strongest_line_cm-1": 133, "strongest_line_percent_of_area": 49, "strongest_line_efficiency_1e-9_per_cm_per_sr": 2600, "total_efficiency_1e-9_per_cm_per_sr": 5500, "lines": [{"frequency_cm-1": 5, "symmetry": "B3g", "area_percent_of_strongest": null, "kinetic_energy_and_motion": "Ag 44%, Te 39%, Ba 17%"}, {"frequency_cm-1": 5, "symmetry": "B1g", "area_percent_of_strongest": null, "kinetic_energy_and_motion": "Ag 45%, Te 40%"}, {"frequency_cm-1": 27, "symmetry": "Ag", "area_percent_of_strongest": null, "kinetic_energy_and_motion": "Ag 49%, Te 34%, Ba 17%"}, {"frequency_cm-1": 39, "symmetry": "Ag", "area_percent_of_strongest": null, "kinetic_energy_and_motion": "Ba 42%, Te 39%, Ag 19%"}, {"frequency_cm-1": 42, "symmetry": "B2g", "area_percent_of_strongest": null, "kinetic_energy_and_motion": "Ag 79%, Te 16%"}, {"frequency_cm-1": 46, "symmetry": "Ag", "area_percent_of_strongest": null, "kinetic_energy_and_motion": "Ba 47%, Ag 30%, Te 23%"}, {"frequency_cm-1": 54, "symmetry": "B2g", "area_percent_of_strongest": 5, "kinetic_energy_and_motion": "Te 50%, Ag 38%"}, {"frequency_cm-1": 56, "symmetry": "B1g", "area_percent_of_strongest": 3, "kinetic_energy_and_motion": "Ba 43%, Te 40%, Ag 16%"}, {"frequency_cm-1": 67, "symmetry": "B3g", "area_percent_of_strongest": 5, "kinetic_energy_and_motion": "Ba 81%, Ag 16%"}, {"frequency_cm-1": 68, "symmetry": "B2g", "area_percent_of_strongest": 2, "kinetic_energy_and_motion": "Ag 76%, Te 19%"}, {"frequency_cm-1": 70, "symmetry": "B3g", "area_percent_of_strongest": 2, "kinetic_energy_and_motion": "Te 75%, Ag 25%"}, {"frequency_cm-1": 73, "symmetry": "Ag", "area_percent_of_strongest": 14, "kinetic_energy_and_motion": "Ag 70%, Ba 24%"}, {"frequency_cm-1": 75, "symmetry": "B1g", "area_percent_of_strongest": 5, "kinetic_energy_and_motion": "Ba 40%, Te 39%, Ag 21%"}, {"frequency_cm-1": 79, "symmetry": "Ag", "area_percent_of_strongest": 21, "kinetic_energy_and_motion": "Te 46%, Ag 42%"}, {"frequency_cm-1": 80, "symmetry": "B2g", "area_percent_of_strongest": "<1", "kinetic_energy_and_motion": "Ba 44%, Te 35%, Ag 21%"}, {"frequency_cm-1": 83, "symmetry": "Ag", "area_percent_of_strongest": 2, "kinetic_energy_and_motion": "Ag 72%, Ba 16%"}, {"frequency_cm-1": 85, "symmetry": "B2g", "area_percent_of_strongest": "<1", "kinetic_energy_and_motion": "Ag 45%, Ba 36%, Te 20%"}, {"frequency_cm-1": 95, "symmetry": "B2g", "area_percent_of_strongest": "<1", "kinetic_energy_and_motion": "Ba 87%"}, {"frequency_cm-1": 100, "symmetry": "B2g", "area_percent_of_strongest": 8, "kinetic_energy_and_motion": "Ag 79%, Te 21%; stretches Ag–Te"}, {"frequency_cm-1": 105, "symmetry": "Ag", "area_percent_of_strongest": 3, "kinetic_energy_and_motion": "Ag 75%, Te 19%"}, {"frequency_cm-1": 109, "symmetry": "B2g", "area_percent_of_strongest": "<1", "kinetic_energy_and_motion": "Te 81%, Ag 17%"}, {"frequency_cm-1": 120, "symmetry": "Ag", "area_percent_of_strongest": 2, "kinetic_energy_and_motion": "Te 57%, Ba 35%"}, {"frequency_cm-1": 132, "symmetry": "B1g", "area_percent_of_strongest": 10, "kinetic_energy_and_motion": "Ag 69%, Te 30%; stretches Ag–Te"}, {"frequency_cm-1": 133, "symmetry": "Ag", "area_percent_of_strongest": 100, "kinetic_energy_and_motion": "Te 78%, Ag 21%; stretches Ag–Te"}, {"frequency_cm-1": 134, "symmetry": "B3g", "area_percent_of_strongest": 1, "kinetic_energy_and_motion": "Ag 73%, Te 27%; stretches Ag–Te"}, {"frequency_cm-1": 137, "symmetry": "B3g", "area_percent_of_strongest": 1, "kinetic_energy_and_motion": "Te 57%, Ag 42%; stretches Ag–Te"}, {"frequency_cm-1": 138, "symmetry": "B1g", "area_percent_of_strongest": "<1", "kinetic_energy_and_motion": "Te 50%, Ag 48%; stretches Ag–Te"}, {"frequency_cm-1": 139, "symmetry": "B2g", "area_percent_of_strongest": 4, "kinetic_energy_and_motion": "Te 74%, Ag 19%; stretches Ag–Te"}, {"frequency_cm-1": 145, "symmetry": "Ag", "area_percent_of_strongest": 15, "kinetic_energy_and_motion": "Te 86%; stretches Ag–Te"}, {"frequency_cm-1": 149, "symmetry": "B2g", "area_percent_of_strongest": "<1", "kinetic_energy_and_motion": "Te 74%, Ag 23%; stretches Ag–Te"}], "optical_modes_by_where_symmetry_allows_them": {"Raman": "10Ag + 5B1g + 10B2g + 5B3g", "infrared": "9B1u + 4B2u + 9B3u", "neither Raman nor infrared": "5Au"}, "mean_electronic_permittivity": 9.1}, "structure": {"cell": {"a": 10.908, "b": 4.602, "c": 11.824}, "sites": [["Ag", "4c", 0.0566, 0.25, 0.0816], ["Ag", "4c", 0.0574, 0.25, 0.5475], ["Ba", "4c", 0.2543, 0.25, 0.8066], ["Te", "4c", 0.3149, 0.25, 0.5196], ["Te", "4c", 0.4794, 0.25, 0.1886]], "relaxed_in": "r²SCAN+rVV10", "starting_structure": "a calculated one from the Materials Project"}, "ground_state": {"method": "r²SCAN+rVV10", "program": "our DFT code", "energy_above_hull_meV_per_atom": 0, "magnetic_order": "none"}, "notes_on_the_results": {"notes": ["Its lines under 50 cm⁻¹ aren't counted among the strongest, in the shares or in the efficiencies. They lie close to the laser's own line, and their areas go nearly as the inverse square of an unsure frequency. As calculated, and in percent of the strongest line above 50 cm⁻¹, those areas are 171 at 5, 478 at 5, 36 at 27, 8 at 39, 21 at 42 and 8 at 46 cm⁻¹.", "In the vibration at 133 cm⁻¹, with the largest move of an atom taken as 0.1 Å, the first-order changes of length include −0.11 to +0.15 Å for Ag–Te (2.79 to 2.92 Å long, and changing most at 2.84) and 0.00 to +0.04 Å for Ba–Te (3.46 to 3.71 Å long, and changing most at 3.71).", "For the three strongest lines above 50 cm⁻¹, the sites with at least 15% of the kinetic energy are: Te2 (77%) and Ag1 (15%) in the Ag line at 133 cm⁻¹; Te2 (43%) and Ag2 (36%) in the Ag line at 79 cm⁻¹; Te1 (79%) in the Ag line at 145 cm⁻¹. An element's sites are numbered in the structure's order.", "With a least direct gap of only 1.10 eV in r²SCAN+rVV10, the Raman strengths are rough, and in our test a gap of 1.2 eV gave ZnO the wrong strongest line. They grow fast as a gap narrows, so any error in the gap shows in them, and a laser of 2.33 eV that is near the real gap, or above it, gives other strengths, by resonance.", "The lowest frequency is too near zero to tell whether the crystal would distort, since for such a vibration a real one under 20 cm⁻¹ can't be told from an imaginary one.", "Its harmonic spectrum, by frozen waves, has a mode of 7i cm⁻¹ at q = (1/3, 0, 0), so the crystal may distort at 0 K, and all of this is for the undistorted structure.", "The remaining notes are on the crystal's structure and ground state.", "An estimate puts this formula's other structure higher. It rests on a stored DFT result in VASP's r²SCAN+rVV10, shifted by a fit to the scale of our DFT code's r²SCAN+rVV10. Only the shift depends on a structure that a learned potential relaxed.", "The ground state's band edges weren't searched for again with spin–orbit coupling, so its gap with that may be too wide."]}, "run_times": {"this_property": ["Our DFT code, r²SCAN+rVV10 finite-difference Γ-point phonons with their ground state (20 atoms, 40 k-points): 4.5 min on 16 vCPUs (AMD EPYC).", "Our DFT code, r²SCAN DFPT permittivity and Born charges with their ground state (20 atoms, 40 k-points, 160-point k-mesh for the density and further k-points of its own for the field's response): 7.4 min on 16 vCPUs (AMD EPYC).", "Our DFT code, r²SCAN DFPT Raman tensors and χ⁽²⁾ with their ground state (20 atoms, 30 k-points, 300-point k-mesh for the density and further k-points of its own for the field's response): 24 min on 16 vCPUs (AMD EPYC).", "Together these used 9.6 vCPU-hours."]}}